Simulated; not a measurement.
{"formula": "K14Ba2O9", "space_group": "P-3", "property": "band gap", "method": {"name": "HSE06, without phonons or spin–orbit coupling, but for the values that name the coupling", "program": "dft", "known_error": "In our tests on 150 semiconductors to which it gave 1 to 4 eV, HSE06 missed the measured gap by 0.3 eV on average, and was up to about 1 eV too narrow in ionic ones."}, "structure": {"cell": {"a": 7.824, "c": 10.909}, "sites": [["K", "2c", 0, 0, 0.2567], ["K", "6g", 0.0511, 0.3591, 0.0918], ["K", "6g", 0.0676, 0.6937, 0.412], ["Ba", "2d", "1/3", "2/3", 0.7418], ["O", "1a", 0, 0, 0], ["O", "2d", "1/3", "2/3", 0.9739], ["O", "6g", 0.048, 0.7012, 0.6598]], "relaxed_in": "r²SCAN", "starting_structure": "a calculated one from the Alexandria database"}, "values": {"band_gap_eV": 2.85, "gap_type": "indirect", "valence_top_at": "M", "conduction_bottom_at": "Γ", "least_direct_gap_eV": 2.91, "least_direct_gap_at": "Γ", "band_gap_with_spin_orbit_eV": 2.83}, "ground_state": {"method": "r²SCAN", "program": "dft", "energy_above_hull_meV_per_atom": 12, "band_gap_eV": 1.96, "magnetic_order": "none"}, "notes_on_the_results": {"notes": ["The gap with spin–orbit coupling is HSE06's, less the 0.02 eV that the coupling takes from the gap in r²SCAN on this structure."]}, "run_times": {"this_property": ["HSE06 single point with band energies (25 atoms, 18 k-points, bands at 2 k-points): 55 s on 16 vCPUs (Intel Xeon).", "r²SCAN+SOC single point with band energies (25 atoms, 18 k-points, with a search for the band edges over many further k-points): 38 s on 16 vCPUs (Intel Xeon).", "Together these used 25 vCPU-minutes.", "Of these, the runs added for a study of the band edges with spin–orbit coupling (methods run: r²SCAN+SOC) used 10 vCPU-minutes.", "A calculation may also rest on runs that weren't added for it."]}}